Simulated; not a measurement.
{"formula": "C10H8BrNO2", "space_group": "P-1", "property": "refractive index and optical absorption", "method": {"name": "r²SCAN+rVV10 by independent particles, moved to HSE06's gap, without excitons, local fields, phonons or spin–orbit coupling", "program": "dft", "known_error": "In our tests on three crystals of molecules or rare-gas atoms the refractive index was 6 to 9% too high, partly because their relaxed cells are denser than the measured ones."}, "notes": ["Local fields, which are strong in a molecule or a molecular ion, would lower the index most along its bonds, and can halve the birefringence, though they hardly changed a carbonate's.", "The onsets rest on HSE06's gap, which is too narrow in such crystals, and leave out excitons, which lower a real edge and so take back much of that error, or reverse it. In our two tests, that gap lay 0.3 and 0.4 eV above the measured edge of absorption.", "Coordinates of k are in the reciprocal axes of the conventional cell.", "The remaining notes are on the crystal's structure and ground state.", "In a crystal of molecules, the gap in r²SCAN+rVV10 was typically 35 to 45% narrower than by G₀W₀ in our tests."], "values": {"refractive_index_at_long_wavelengths": 1.81, "electronic_permittivity": 3.29, "refractive_index_at_589_nm": 1.87, "refractive_index_at_589_nm_by_polarisation": {"at 53° from c": 1.6, "at 20° from b": 1.9, "at 38° from a": 2.08}, "birefringence_at_long_wavelengths": 0.413, "birefringence_at_589_nm": 0.48, "abbe_number": 19, "onset_of_direct_absorption_at_1_per_μm_eV": 3.98, "onset_above_band_gap_eV": 0.2, "onset_of_direct_absorption_at_10_per_μm_eV": 4.16, "direct_absorption_at_589_nm_per_μm": 0, "efficiency_of_an_ideal_solar_cell_0.5_μm_thick_by_direct_absorption_percent": 0.1}, "structure": {"cell": {"a": 5.573, "b": 9.665, "c": 9.687, "alpha": 116.5, "beta": 92.76, "gamma": 100.35}, "sites": [["C", "2i", 0.0261, 0.2775, 0.2109], ["C", "2i", 0.0203, 0.1866, 0.732], ["C", "2i", 0.0444, 0.4417, 0.7278], ["C", "2i", 0.0557, 0.6722, 0.2234], ["C", "2i", 0.0736, 0.4285, 0.201], ["C", "2i", 0.1958, 0.156, 0.6321], ["C", "2i", 0.2048, 0.8419, 0.8879], ["C", "2i", 0.2193, 0.4086, 0.625], ["C", "2i", 0.2367, 0.4685, 0.116], ["C", "2i", 0.2869, 0.2654, 0.5791], ["H", "2i", 0.0114, 0.2965, 0.3305], ["H", "2i", 0.0557, 0.8984, 0.2285], ["H", "2i", 0.1791, 0.218, 0.1788], ["H", "2i", 0.2591, 0.047, 0.593], ["H", "2i", 0.3038, 0.6636, 0.0647], ["H", "2i", 0.2986, 0.4916, 0.5836], ["H", "2i", 0.3578, 0.4007, 0.0446], ["H", "2i", 0.391, 0.0513, 0.9403], ["O", "2i", 0.2292, 0.976, 0.88], ["O", "2i", 0.3576, 0.8184, 0.9666], ["N", "2i", 0.2279, 0.6146, 0.13], ["Br", "2i", 0.4846, 0.7916, 0.5669]], "relaxed_in": "r²SCAN+rVV10", "starting_structure": "a measured one from the Crystallography Open Database"}, "ground_state": {"method": "r²SCAN+rVV10", "program": "dft", "energy_above_hull_meV_per_atom": 243, "magnetic_order": "none"}, "notes_on_the_results": {"notes": ["Every transition is moved up by 0.75 eV, which makes the least direct gap 3.78 eV, as in HSE06. That is also its band gap.", "The transition across r²SCAN+rVV10's least direct gap, at the zone-boundary point k = (0.5, 0, −0.5), is forbidden or nearly so: its Kane energy 2|p|²/m is under 0.01 eV. The first transition at that point whose mean Kane energy is 1 eV or more lies 1.16 eV higher.", "Some polarisation reaches 1 per μm at 3.93 eV, and at 4.20 eV all of them do, a spread of 0.27 eV. The first polarisation lies at 38° from a and the last at 42° from c, 86° apart.", "Up to 11 eV, the mean ε₂, smoothed by 0.1 eV, has peaks of 3.9 at 5.0 eV, 3.0 at 5.7 eV, 3.5 at 9.0 eV and 1.8 at 9.7 eV.", "The remaining notes are on the crystal's structure and ground state.", "Its volume ends 6% smaller than in the measured structure from which it began. The calculation leaves out thermal and zero-point expansion."]}, "run_times": {"this_property": ["HSE06 single point with band energies (44 atoms, 12 k-points, bands at 5 k-points): 27 s on 16 vCPUs (AMD EPYC).", "r²SCAN+rVV10 single point with independent-particle optics (44 atoms, 45 k-points, 181 bands, k·p interpolation between the k-points): 46 s on 16 vCPUs (AMD EPYC).", "r²SCAN+rVV10 single point with independent-particle optics (44 atoms, 45 k-points, 1 k-point for the optics, 63 empty bands): 22 s on 16 vCPUs (AMD EPYC).", "Together these used 25 vCPU-minutes."]}}